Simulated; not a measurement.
{"material": "amorphous SiO₂/largely crystalline HfO₂ with an oxide layer of 75% B and 25% Ti", "family": "dipole layers between amorphous silica and largely crystalline hafnia", "design": {"dopant": "B", "codopant": "Ti", "share": 25}, "added_cations_1e14_per_cm2": {"B": 5.44, "Ti": 1.81}, "method": "Learned potentials made this structure. NEP89 quenched the two films, and PET-MAD relaxed them, and then, with every mass set to 25 u, melted the middle of the stack at 5000 K, held it at 3200 K for 4.5 ps, cooled it to 1400 K in 9 ps and then to 100 K, and relaxed it. r²SCAN at 500 eV (PAW, Γ point, dipole correction) then relaxed it for up to 12 steps, towards 0.12 eV/Å. Atoms tagged 0 stayed where the potentials put them, and those tagged 2 moved as one body. The undoped stacks' and crystalline oxides' values were calculated beforehand in the DFT code, with the same PAW files. A threshold shift is the vacuum step of a blank, which is the same stack with a layer of HfO₂, less this stack's.", "check_against_measurements": "This method missed its check: for six elements, differences between mean shifts were 0.32 V off, where 0.25 was allowed and predicting no change gives 0.44. That supports a large change's direction, and not its size. The other quantities are unchecked. No measured shift was compared for B. Measured with Ti alone, in other stacks: about +0.25 V for 1 nm of its oxide (Maeng et al., Applied Physics Letters 96, 082905, 2010).", "limits": "There is no silicon channel, gate metal or fixed charge, and the layer was put at the interface by hand. The potentials have no explicit long-range electrostatics. PET-MAD's energies favour large dipoles more than r²SCAN's do, so it probably exaggerates differences between layers. The slab's free faces can set its gap. The melt's height is fixed by an assumed volume for each oxide, which the added thickness mostly repeats.", "note": "This is one small glass. Its step scatters from glass to glass by 0.6 to 1.2 V, depending on the layer, so only the mean of many is a prediction. A state's shares are as the DFT code divides it among the atoms, and another division would give other shares.", "zero_of_the_shifts": "The blank only adds HfO₂ to HfO₂, which should shift nothing, yet its vacuum step lies 0.26 ± 0.05 V from that of the stack with no layer, for an unknown cause. So the zero of these shifts is unsure by about that much, and those from the blank were mostly more negative than the measured ones. This layer's mean shift is negative from the blank and positive from the stack with no layer, so the calculation doesn't show which way it moves a threshold.", "threshold_shift_of_all_cells_V": {"mean": -0.088, "standard_error": 0.072, "cells": 128, "mean_from_the_stack_with_no_layer": 0.177}, "r2SCAN": {"vacuum_step_hafnia_less_silica_eV": -2.082, "slab_gap_eV": 3.416, "highest_filled_state_shares": {"O": 0.92, "Si": 0.01, "Hf": 0.0, "B": 0.06, "Ti": 0.0}, "lowest_empty_state_shares": {"O": 0.18, "Si": 0.0, "Hf": 0.02, "B": 0.01, "Ti": 0.79}, "threshold_shift_V": 0.523, "largest_force_left_eV_per_angstrom": 1.13, "dopants": {"B": {"effective_coordination_number": 2.77, "oxygen_bond_angstrom": 1.349, "share_of_its_oxygens_on_Si": 0.56, "share_of_its_oxygens_on_Hf": 0.38}, "Ti": {"effective_coordination_number": 4.12, "oxygen_bond_angstrom": 1.847, "share_of_its_oxygens_on_Si": 0.25, "share_of_its_oxygens_on_Hf": 0.62}}, "Si_O_Si_bridges": 42, "oxygens_on_one_Si": 12, "O_O_bonds": 0}, "structure_from_the_learned_potentials": {"cell_angstrom": [10.5, 10.5, 29.0], "elements": "O O Si O O O O Si Si O O Si O O O Si O O Si Si Si O O Si O O O Si O O Si Si O O O O O Si Si O O O Si Si O O Si O O Si O O O O O O O O O Si O Si Si O O O O Si Si O O Si O Hf O Hf O Hf Hf O O Hf Hf O O O O Hf O O O O O O O Hf O Hf O Hf O Hf O O Hf O O Hf O O O Hf O Hf O O O O O Hf O O O Hf O O O O Hf Hf O Hf Hf Hf O O O Hf O O O O O Hf B O B O O O O Ti O O O O O B Ti O B B O B O", "tags": "011101000101001110010010000011001100010010101110111010100001101011110111112211121121222211222112111112122111222222221111121112121221121222211222111111111111111111111", "positions_angstrom": [[2.293, 9.936, 7.322], [7.677, 0.654, 10.198], [3.812, 6.233, 11.573], [3.671, 2.557, 10.122], [10.026, 10.475, 7.528], [0.454, 5.934, 12.33], [7.614, 9.796, 6.219], [3.198, 8.731, 6.728], [0.568, 2.601, 8.796], [5.536, 2.549, 12.063], [9.346, 1.275, 5.431], [4.294, 1.76, 11.392], [1.461, 1.271, 8.803], [9.196, 4.045, 5.562], [8.214, 2.669, 11.742], [6.351, 5.927, 9.937], [6.538, 8.798, 11.915], [6.15, 9.936, 8.374], [1.002, 10.329, 8.222], [0.803, 5.367, 13.797], [3.392, 6.002, 7.604], [3.493, 7.612, 7.881], [7.643, 6.782, 10.326], [0.441, 7.893, 5.928], [5.853, 1.203, 6.413], [0.282, 7.858, 7.57], [1.754, 5.787, 7.671], [6.083, 5.442, 6.87], [8.934, 8.874, 10.531], [4.978, 0.448, 10.666], [0.398, 6.431, 8.38], [9.341, 2.633, 6.352], [1.324, 4.217, 18.121], [6.567, 4.488, 10.681], [2.081, 8.043, 5.656], [0.166, 2.857, 7.254], [4.703, 9.292, 6.246], [3.035, 3.973, 9.775], [6.062, 10.117, 6.758], [10.09, 9.16, 5.347], [7.003, 4.157, 13.419], [6.029, 2.026, 8.874], [5.474, 5.796, 16.191], [9.2, 10.286, 6.122], [0.806, 9.513, 9.61], [1.47, 3.791, 9.402], [10.33, 9.587, 10.897], [9.614, 5.577, 7.784], [10.0, 0.591, 11.398], [6.836, 3.486, 11.959], [9.701, 2.454, 9.648], [6.267, 6.156, 8.313], [6.625, 3.053, 15.589], [4.55, 5.86, 6.403], [3.163, 1.647, 12.566], [10.116, 6.56, 5.416], [7.469, 5.895, 6.097], [5.995, 3.833, 6.874], [8.076, 2.392, 7.331], [6.186, 0.564, 9.576], [8.455, 9.975, 14.028], [9.087, 5.544, 6.208], [8.879, 1.594, 10.748], [3.85, 4.76, 8.574], [0.5, 8.565, 11.959], [3.134, 4.832, 11.137], [5.03, 6.595, 10.601], [1.033, 7.126, 11.423], [6.465, 2.39, 7.356], [1.06, 3.762, 13.703], [0.505, 6.683, 9.94], [7.871, 8.001, 11.328], [6.382, 4.628, 20.088], [8.215, 0.558, 19.446], [4.657, 0.51, 21.644], [8.149, 1.772, 23.223], [2.576, 9.646, 16.25], [1.11, 5.71, 19.488], [2.689, 2.866, 17.546], [6.395, 2.923, 23.652], [6.521, 1.8, 19.425], [6.182, 8.76, 18.194], [9.895, 4.358, 22.12], [9.906, 1.826, 19.662], [4.656, 5.76, 21.638], [9.902, 0.482, 23.597], [1.145, 0.516, 21.639], [4.651, 7.02, 23.22], [5.613, 7.415, 16.428], [8.072, 7.493, 12.899], [9.904, 8.173, 23.65], [8.152, 8.488, 21.836], [4.654, 8.487, 21.831], [6.335, 9.859, 19.97], [10.21, 5.998, 14.805], [4.65, 1.772, 23.223], [2.864, 2.608, 15.578], [4.859, 5.817, 19.493], [0.969, 1.687, 17.409], [6.613, 2.948, 17.598], [8.34, 1.768, 17.663], [1.146, 1.773, 23.222], [9.778, 6.992, 19.652], [1.146, 3.24, 21.83], [1.148, 7.023, 23.216], [2.777, 9.805, 19.959], [5.3, 4.998, 17.607], [9.821, 3.22, 18.039], [6.405, 0.482, 23.594], [4.649, 3.234, 21.828], [2.898, 5.73, 23.582], [9.902, 9.61, 22.123], [8.145, 5.766, 21.639], [2.897, 4.353, 22.118], [8.146, 3.239, 21.832], [1.14, 5.763, 21.636], [8.015, 4.271, 18.168], [3.018, 5.018, 19.922], [6.744, 7.01, 19.101], [9.935, 8.29, 18.155], [4.307, 7.586, 18.743], [2.899, 8.17, 23.648], [2.734, 1.826, 19.385], [4.678, 0.941, 19.504], [9.94, 4.475, 19.883], [6.4, 5.731, 23.596], [8.199, 9.345, 18.26], [6.399, 8.172, 23.653], [2.859, 8.86, 18.157], [6.404, 9.606, 22.126], [8.157, 0.515, 21.641], [1.026, 0.662, 19.567], [8.157, 5.701, 19.56], [6.398, 4.357, 22.122], [9.85, 4.361, 16.413], [9.896, 2.924, 23.65], [2.899, 0.481, 23.59], [8.15, 7.02, 23.224], [2.898, 2.922, 23.648], [4.64, 2.426, 17.924], [9.922, 9.79, 20.038], [1.151, 8.49, 21.826], [9.895, 5.732, 23.592], [2.902, 9.606, 22.123], [9.818, 5.676, 16.081], [4.104, 5.496, 15.407], [6.923, 8.254, 13.142], [2.638, 7.32, 11.437], [10.023, 9.477, 15.963], [4.585, 10.093, 18.05], [4.319, 6.062, 13.114], [2.08, 2.265, 13.976], [2.208, 6.061, 14.23], [1.011, 0.917, 14.547], [9.482, 6.688, 16.983], [6.79, 5.378, 15.381], [0.904, 9.774, 18.055], [6.17, 8.434, 15.561], [1.111, 0.116, 16.171], [1.51, 7.304, 18.347], [6.826, 4.117, 14.766], [3.541, 5.883, 14.223], [6.592, 9.45, 16.292], [9.192, 9.718, 14.966], [6.134, 8.228, 14.239]]}, "structure_after_r2SCAN": {"cell_angstrom": [10.5, 10.5, 29.0], "elements": "O O Si O O O O Si Si O O Si O O O Si O O Si Si Si O O Si O O O Si O O Si Si O O O O O Si Si O O O Si Si O O Si O O Si O O O O O O O O O Si O Si Si O O O O Si Si O O Si O Hf O Hf O Hf Hf O O Hf Hf O O O O Hf O O O O O O O Hf O Hf O Hf O Hf O O Hf O O Hf O O O Hf O Hf O O O O O Hf O O O Hf O O O O Hf Hf O Hf Hf Hf O O O Hf O O O O O Hf B O B O O O O Ti O O O O O B Ti O B B O B O", "tags": "011101000101001110010010000011001100010010101110111010100001101011110111112211121121222211222112111112122111222222221111121112121221121222211222111111111111111111111", "positions_angstrom": [[2.293, 9.936, 7.322], [7.766, 0.632, 10.131], [3.896, 6.182, 11.544], [3.713, 2.526, 10.075], [10.026, 10.475, 7.528], [0.533, 5.929, 12.335], [7.614, 9.796, 6.219], [3.198, 8.731, 6.728], [0.568, 2.601, 8.796], [5.622, 2.695, 11.992], [9.346, 1.275, 5.431], [4.428, 1.82, 11.344], [1.461, 1.271, 8.803], [9.196, 4.045, 5.562], [8.285, 2.583, 11.787], [6.467, 5.914, 9.901], [6.602, 8.844, 11.862], [6.15, 9.936, 8.374], [1.002, 10.329, 8.222], [0.978, 5.463, 13.807], [3.392, 6.002, 7.604], [3.493, 7.612, 7.881], [7.72, 6.848, 10.242], [0.441, 7.893, 5.928], [5.853, 1.203, 6.413], [0.282, 7.858, 7.57], [1.754, 5.787, 7.671], [6.083, 5.442, 6.87], [9.04, 8.884, 10.622], [5.106, 0.474, 10.711], [0.398, 6.431, 8.38], [9.341, 2.633, 6.352], [2.108, 4.143, 17.977], [6.813, 4.469, 10.548], [2.081, 8.043, 5.656], [0.166, 2.857, 7.254], [4.703, 9.292, 6.246], [3.059, 3.946, 9.766], [6.062, 10.117, 6.758], [10.09, 9.16, 5.347], [7.176, 4.343, 13.254], [6.029, 2.026, 8.874], [5.565, 5.854, 16.118], [9.2, 10.286, 6.122], [0.854, 9.504, 9.604], [1.491, 3.774, 9.418], [10.446, 9.587, 10.935], [9.614, 5.577, 7.784], [10.096, 0.597, 11.402], [6.988, 3.532, 11.876], [9.71, 2.465, 9.65], [6.267, 6.156, 8.313], [7.337, 3.224, 15.42], [4.55, 5.86, 6.403], [3.34, 1.695, 12.549], [10.116, 6.56, 5.416], [7.469, 5.895, 6.097], [5.995, 3.833, 6.874], [8.076, 2.392, 7.331], [6.254, 0.567, 9.561], [9.255, 9.63, 14.031], [9.087, 5.544, 6.208], [8.949, 1.558, 10.741], [3.85, 4.76, 8.574], [0.656, 8.554, 11.956], [3.226, 4.764, 11.153], [5.152, 6.518, 10.622], [1.121, 7.104, 11.395], [6.465, 2.39, 7.356], [1.417, 3.89, 13.797], [0.524, 6.67, 9.942], [7.927, 8.003, 11.313], [7.194, 4.599, 19.933], [9.026, 0.438, 19.306], [5.472, 0.454, 21.492], [8.964, 1.716, 23.07], [3.352, 9.63, 16.106], [1.907, 5.63, 19.34], [3.579, 2.883, 17.413], [7.21, 2.867, 23.499], [7.365, 1.671, 19.255], [6.968, 8.62, 18.109], [10.71, 4.302, 21.968], [10.7, 1.713, 19.545], [5.471, 5.704, 21.486], [10.717, 0.425, 23.445], [1.96, 0.459, 21.487], [5.466, 6.963, 23.068], [5.733, 7.484, 16.402], [8.018, 7.43, 12.873], [10.72, 8.117, 23.497], [8.967, 8.432, 21.684], [5.469, 8.431, 21.679], [7.152, 9.752, 19.838], [10.355, 6.009, 14.863], [5.465, 1.716, 23.07], [3.52, 2.681, 15.446], [5.611, 5.746, 19.382], [1.837, 1.619, 17.36], [7.523, 2.643, 17.329], [9.211, 1.535, 17.437], [1.962, 1.717, 23.069], [10.608, 6.921, 19.652], [1.961, 3.183, 21.678], [1.963, 6.967, 23.064], [3.609, 9.779, 19.795], [5.429, 4.988, 17.475], [10.68, 3.082, 17.929], [7.22, 0.426, 23.442], [5.464, 3.178, 21.676], [3.713, 5.674, 23.43], [10.717, 9.554, 21.971], [8.96, 5.709, 21.487], [3.712, 4.297, 21.965], [8.961, 3.182, 21.68], [1.955, 5.707, 21.484], [8.746, 4.001, 18.052], [3.778, 4.894, 19.828], [7.489, 6.806, 18.751], [10.76, 8.228, 18.182], [5.075, 7.587, 18.912], [3.714, 8.114, 23.496], [3.601, 1.808, 19.259], [5.487, 0.849, 19.334], [10.728, 4.384, 19.693], [7.215, 5.674, 23.444], [8.98, 9.229, 18.145], [7.214, 8.116, 23.501], [3.702, 8.757, 18.01], [7.22, 9.549, 21.973], [8.972, 0.459, 21.489], [1.9, 0.635, 19.42], [8.974, 5.592, 19.295], [7.213, 4.301, 21.97], [10.582, 4.231, 16.332], [10.712, 2.868, 23.497], [3.714, 0.425, 23.438], [8.966, 6.964, 23.072], [3.713, 2.866, 23.496], [5.51, 2.233, 17.683], [10.755, 9.685, 19.872], [1.966, 8.434, 21.674], [10.71, 5.675, 23.44], [3.717, 9.55, 21.971], [10.303, 5.542, 16.16], [4.145, 5.668, 15.404], [6.901, 8.234, 13.076], [2.73, 7.267, 11.343], [10.851, 9.166, 15.958], [5.396, 9.987, 17.892], [4.402, 6.075, 13.089], [2.454, 2.376, 14.006], [2.297, 6.353, 14.162], [1.508, 0.964, 14.64], [10.034, 6.383, 17.253], [6.85, 5.508, 15.242], [1.756, 9.692, 17.976], [6.473, 8.35, 15.493], [1.839, -0.005, 16.124], [2.301, 7.217, 18.18], [7.142, 4.293, 14.607], [3.616, 6.039, 14.196], [7.311, 9.099, 16.152], [9.974, 9.366, 14.984], [6.139, 8.325, 14.193]]}, "run_times": ["melt and quench of 2 cells with the learned potential PET-MAD, 64 runs (165 atoms): 2,406 to 5,073 s each on 4 vCPUs (AMD EPYC, Intel Xeon).", "r²SCAN relaxation, 128 runs (165 atoms): 118 to 1,093 s each on 16 vCPUs (AMD EPYC, Intel Xeon).", "HSE06 single point, 4 runs (165 atoms): 463 to 652 s each on 16 vCPUs (AMD EPYC, Intel Xeon)."]}